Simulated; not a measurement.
{"formula": "C3H16N2O8P2", "space_group": "C2/c", "property": "relaxed structure and formation energy", "method": {"name": "r²SCAN+rVV10", "program": "dft", "known_error": "On molecular and organic crystals with hydrogen in our tests, none with a Hubbard U, it put 14 formation energies 0.1 eV per atom below their measured enthalpies, and made volumes 5% too small, on average. Its competing phases and elements may have used any of our builds. Put on one zero, their energies agreed within 0.13 meV per atom in nine of ten, but about one magnetic run in fifty ended in another state."}, "notes": ["The hull is built from a list of measured and predicted phases of these elements, in the same method. Most of those were relaxed by a learned potential and then loosely by DFT, which in a few left the potential's cell as it was.", "The formation energy leaves out zero-point energy, which matters with so much hydrogen, and in our tests those of compounds rich in N–H bonds lay 0.06 to 0.19 eV per atom below their measured enthalpies.", "The cohesive energy is relative to free atoms, and not to free molecules.", "The groups are judged by their atoms' distances, and leave out bonds to metals.", "A label such as C1 counts that element's sites, in the structure's order.", "The formation energy is relative to graphite, H₂ molecules, black P (measured enthalpies usually start from red P or else from white P, which lies higher), O₂ molecules and N₂ molecules.", "Our list of phases has no other structure of this formula, so none was compared.", "In a crystal of molecules, the gap in r²SCAN+rVV10 was typically 35 to 45% narrower than by G₀W₀ in our tests."], "structure": {"cell": {"a": 18.473, "b": 4.474, "c": 14.645, "beta": 127.13}, "sites": [["C", "4e", 0, 0.1393, 0.25], ["C", "8f", 0.0835, 0.3304, 0.2972], ["H", "8f", -0.009, 0.2223, 0.943], ["H", "8f", 0.0118, -0.0046, 0.3182], ["H", "8f", 0.0751, 0.4702, 0.2303], ["H", "8f", 0.0974, 0.4725, 0.3666], ["H", "8f", 0.1566, 0.3896, 0.6498], ["H", "8f", 0.1576, 0.0146, 0.2803], ["H", "8f", 0.177, 0.0106, 0.4104], ["H", "8f", 0.2215, 0.2797, 0.3786], ["P", "8f", 0.1374, 0.1575, 0.0776], ["O", "8f", 0.0506, 0.3148, 0.9706], ["O", "8f", 0.1072, 0.084, 0.6222], ["O", "8f", 0.1881, 0.4099, 0.1711], ["O", "8f", 0.1976, 0.048, 0.0477], ["N", "8f", 0.1649, 0.1411, 0.3441]], "relaxed_in": "r²SCAN+rVV10", "before_relaxation": {"source": "a measured one from the Crystallography Open Database", "space_group": "C2/c", "cell": {"a": 18.543, "b": 4.561, "c": 14.835, "beta": 126.67}, "sites": [["C", "4e", 0, 0.1423, 0.25], ["C", "8f", 0.0829, 0.3305, 0.2974], ["H", "8f", 0.003, 0.239, 0.9495], ["H", "8f", 0.013, 0.024, 0.314], ["H", "8f", 0.081, 0.4675, 0.244], ["H", "8f", 0.096, 0.4455, 0.3575], ["H", "8f", 0.1535, 0.441, 0.644], ["H", "8f", 0.158, 0.034, 0.2905], ["H", "8f", 0.175, 0.026, 0.3985], ["H", "8f", 0.2125, 0.265, 0.3715], ["P", "8f", 0.137, 0.1506, 0.0758], ["O", "8f", 0.0513, 0.2982, 0.9693], ["O", "8f", 0.1085, 0.085, 0.621], ["O", "8f", 0.1848, 0.4011, 0.1655], ["O", "8f", 0.1979, 0.047, 0.0478], ["N", "8f", 0.1642, 0.1465, 0.344]]}}, "values": {"formation_energy_eV_per_atom": -1.006, "energy_above_hull_meV_per_atom": 39, "cohesive_energy_eV_per_atom": 4.23, "band_gap_eV": 6.36, "gap_is_direct": false, "least_direct_gap_eV": 6.43, "density_g_per_cm3": 1.86, "volume_Å3_per_atom": 7.78, "magnetic_order": "none", "covalent_groups_of_non_metals_per_formula_unit": {"C3H12N2": 1, "H2PO4": 2}, "dimensions_of_bonding": 0, "is_polar": false, "nearest_neighbours_Å": {"H–O": 1.01, "H–N": 1.03, "C–H": 1.09, "P–O": 1.5}, "neighbours": {"C1": "2 H at 1.09 Å (108° apart) and 2 C at 1.52 Å (C–C–C 111°)", "C2": "2 H at 1.09 Å (109° apart), 1 N at 1.48 Å and 1 C at 1.52 Å (N–C–C 111°)", "H1 and H5": "1 O at 1.01 Å, facing 1 O at 1.56 to 1.58 Å (O–H···O 170 to 177°)", "H2, H3 and H4": "1 C at 1.09 Å", "H6 and H7": "1 N at 1.03 to 1.04 Å, facing 1 O at 1.83 to 1.95 Å (N–H···O 154 to 155°)", "H8": "1 N at 1.05 Å, facing 1 O at 1.70 Å (N–H···O 165°)", "P": "4 O at 1.50 to 1.58 Å", "O1 and O3": "1 H at 1.01 Å and 1 P at 1.57 to 1.58 Å", "O2 and O4": "1 P at 1.50 to 1.53 Å", "N": "3 H (1 at 1.03, 1 at 1.04 and 1 at 1.05 Å) and 1 C at 1.48 Å"}, "lowest_mixture_of_other_formulas": [{"formula": "NH4H2PO4", "space_group": "Fdd2", "share_of_atoms": 0.774, "formation_energy_eV_per_atom": -1.296, "structure_is_from": "the Materials Project"}, {"formula": "CH4", "space_group": "I-43m", "share_of_atoms": 0.161, "formation_energy_eV_per_atom": -0.258, "structure_is_from": "the Materials Project"}, {"formula": "C", "share_of_atoms": 0.065}], "energy_above_that_mixture_meV_per_atom": 39}, "measured": ["Measured at an unlisted temperature: a = 18.543 Å, b = 4.561 Å, c = 14.835 Å and β = 126.67° (Marsh, Acta Crystallographica B, 2004; COD 2102366). The relaxed volume is 4.1% smaller. In the measured cell, the relaxed fractional coordinates put every atom but H within 0.09 Å of its measured place, and every H within 0.25 Å. A measured place of H is often rough, above all where it was found with X-rays, which hardly see H and put it too near the atom that it is bonded to.", "Measured: volume 8.12 Å³/atom (diffraction)."], "notes_on_the_results": {"notes": ["DFT reaches this structure both by itself and after a learned potential has taken the relaxation's first steps. No distortion of lower symmetry was looked for, except any that an order of spins or orbitals brings, so the crystal may be unstable against one.", "The strongest bonds, judged by their lengths, form separate C₃H₁₂N₂ and H₂PO₄ groups, and the shortest contact between those is H–O at 1.56 Å. That joins two of one kind of part, and not parts of different kinds. Between atoms other than H it is O–O at 2.57 Å.", "The relaxed crystal is itself among the listed phases, and the Materials Project or the COD lists a sample in its space group.", "No moments survive from a start with parallel spins.", "The band gap is indirect, from the zone-boundary point k = (0.5, 0.5, 0) to Γ. The least direct gap lies at Γ. Here k is in the reciprocal axes of the conventional cell."]}, "run_times": {"relaxation_and_ground_state": ["The learned potential PET-MAD, first guess at the structure, which DFT may not use (62 atoms): 32 s on 4 vCPUs (AMD EPYC).", "r²SCAN+rVV10 single point, 2 runs (62 atoms, 20 k-points, spin-polarised): 12 s each on 16 vCPUs.", "r²SCAN+rVV10 relaxation, 4 runs (62 atoms): from 10 s (24 k-points, 5 steps) to 24 s (20 k-points, 11 steps) on 16 vCPUs, summing to 68 s.", "r²SCAN+rVV10 single point with band energies, 2 runs (62 atoms, 20 k-points): 14 s (bands at 35 k-points) and 16 s (bands at 62 k-points) on 16 vCPUs (AMD EPYC).", "Together these used 35 vCPU-minutes."]}}